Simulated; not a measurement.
{"formula": "K3Ta2AsSe11", "space_group": "Cc", "property": "relaxed structure and ground state", "method": {"name": "revPBE+D3", "program": "dft", "in_general": "The crystal is relaxed with density functional theory in a plane-wave PAW code, using revPBE+D3, with spin. That is revPBE, a GGA functional, with the D3(BJ) correction for dispersion forces. DFT starts from a learned potential's guess (PET-MAD or PET-OMat) where that lies near the starting structure, and from the starting structure too where the guess goes far. A few collinear magnetic orders are tried wherever a moment survives, and the relaxation keeps the starting symmetry unless such an order lowers it. All this is at 0 K, for perfectly ordered crystals, without zero-point energy, spin–orbit coupling or a Hubbard U."}, "structure": {"cell": {"a": 14.731, "b": 12.609, "c": 9.775, "beta": 100.3}, "sites": [["K", "4a", 0, 0.0695, 0], ["K", "4a", 0.1169, 0.419, 0.749], ["K", "4a", 0.2422, 0.0775, 0.658], ["Ta", "4a", 0.2006, 0.2279, 0.2659], ["Ta", "4a", 0.3815, 0.2933, 0.0755], ["As", "4a", 0.4639, 0.1519, 0.8015], ["Se", "4a", 0.0383, 0.1717, 0.6633], ["Se", "4a", 0.0853, 0.3178, 0.0676], ["Se", "4a", 0.1194, 0.3496, 0.4261], ["Se", "4a", 0.125, 0.0738, 0.3268], ["Se", "4a", 0.2026, 0.2028, -0.0006], ["Se", "4a", 0.2962, 0.472, 0.0201], ["Se", "4a", 0.3092, 0.4076, 0.2508], ["Se", "4a", 0.3364, 0.2448, 0.4801], ["Se", "4a", 0.371, 0.1501, 0.2822], ["Se", "4a", 0.3918, 0.3227, 0.8126], ["Se", "4a", 0.3887, 0.089, -0.0053]], "relaxed_in": "revPBE+D3", "starting_structure": "a measured one from the Crystallography Open Database", "before_relaxation": {"space_group": "Cc", "cell": {"a": 14.924, "b": 12.938, "c": 9.943, "beta": 100.32}, "sites": [["K", "4a", 0, 0.0675, 0], ["K", "4a", 0.1196, 0.4193, 0.7515], ["K", "4a", 0.2468, 0.0768, 0.6657], ["Ta", "4a", 0.2014, 0.2274, 0.272], ["Ta", "4a", 0.3861, 0.2904, 0.0871], ["As", "4a", 0.4651, 0.1494, 0.818], ["Se", "4a", 0.0383, 0.1704, 0.6733], ["Se", "4a", 0.0902, 0.3098, 0.0718], ["Se", "4a", 0.1208, 0.3481, 0.4265], ["Se", "4a", 0.1297, 0.0765, 0.3289], ["Se", "4a", 0.2062, 0.2015, 0.0126], ["Se", "4a", 0.3006, 0.4625, 0.0241], ["Se", "4a", 0.3089, 0.4046, 0.2488], ["Se", "4a", 0.3337, 0.2471, 0.4821], ["Se", "4a", 0.3703, 0.1554, 0.2944], ["Se", "4a", 0.3952, 0.3136, 0.828], ["Se", "4a", 0.4006, 0.0925, 0.0125]]}}, "values": {"volume_Å3_per_atom": 26.27, "density_g_per_cm3": 5.29, "formation_energy_eV_per_atom": -0.699, "band_gap_eV": 1.13, "least_direct_gap_eV": 1.19, "magnetic_order": "none"}, "measured": ["Measured at an unlisted temperature: a = 14.924 Å, b = 12.938 Å, c = 9.943 Å and β = 100.32° (Do and Kanatzidis, Journal of Alloys and Compounds 381, 41, 2004; COD 1536479). The relaxed volume is 5.4% smaller. In the measured cell, the relaxed fractional coordinates put every atom within 0.17 Å of its measured place. One Se atom's nearest Se in the measured crystal lies at 2.38 Å, and in the relaxed one those two lie 2.44 Å apart. Either the calculation or the measurement may be at fault, since published coordinates are often much less sure than the cell."], "notes_on_the_results": {"notes": ["Relaxed K₃Ta₂AsSe₁₁: space group Cc, 34 atoms in the primitive cell, 26.27 Å³ per atom, 5.29 g/cm³", "Neighbours: K1 has 11 Se at 3.26 to 3.93 Å [1 more Se at 4.38 Å]. K2 and K3 have 10 Se at 3.20 to 3.94 Å and 1 As at 3.45 to 3.79 Å [more Se from 4.00 Å]. Ta1 and Ta2 have 7 Se at 2.36 to 2.85 Å [distorted TaSe₇ pentagonal bipyramid]. As has 3 Se (1 at 2.40, 1 at 2.41 and 1 at 2.48 Å) and 2 K at 3.45 and 3.79 Å. Se1 and Se4 have 1 Ta at 2.36 to 2.37 Å and 4 K at 3.22 to 3.67 Å. Se2 has 1 Se at 2.44 Å, 1 Ta at 2.60 Å (Se–Se–Ta 63°) and 3 K (1 at 3.39, 1 at 3.47 and 1 at 3.75 Å). Se3 has 1 As at 2.40 Å, 1 Ta at 2.63 Å (As–Se–Ta 101°) and 2 K at 3.28 and 3.39 Å. Se5 has 1 Se at 2.44 Å, 2 Ta at 2.63 and 2.85 Å and 4 K at 3.43 to 3.86 Å. Se6 and Se8 have 1 Se at 2.37 to 2.40 Å, 1 Ta at 2.59 to 2.63 Å (Se–Se–Ta 63 to 64°) and 2 K at 3.20 to 3.46 Å. Se7 has 1 Se at 2.37 Å, 2 Ta at 2.61 and 2.79 Å and 2 K at 3.39 and 3.58 Å. Se9 has 2 Se at 2.40 and 2.97 Å, 2 Ta at 2.67 and 2.73 Å and 2 K at 3.53 and 3.80 Å. Se10 has 1 As at 2.41 Å, 1 Ta at 2.63 Å (As–Se–Ta 91°) and 3 K (1 at 3.81, 1 at 3.93 and 1 at 3.94 Å). Se11 has 1 As at 2.48 Å, 1 Ta at 2.70 Å, 1 Se at 2.97 Å and 3 K (1 at 3.58, 1 at 3.60 and 1 at 3.81 Å). The shortest Ta–Ta distance is 3.61 Å.", "Formation energy: −0.699 eV per atom, from bcc K (space group Im-3m), bcc Ta (space group Im-3m), grey As (space group R-3m) and trigonal Se (space group P3_121).", "Magnetism: no moments survive from a start with parallel spins.", "Band gap (revPBE+D3): 1.13 eV, indirect, from a point near k = (0, 0.6, 0) to a point near k = (0.81, 0, −0.58). The least direct gap is 1.19 eV, at a point near k = (0.64, 0.02, 0.34). Here k is in the reciprocal axes of the conventional cell."]}, "run_times": {"this_calculation": ["The learned potential PET-MAD, first guess at the structure, which DFT may not use (34 atoms): 11 s on 4 vCPUs (Intel Xeon).", "revPBE+D3 single point, 2 runs (34 atoms): 31 s (45 k-points) and 45 s (12 k-points, spin-polarised) on 16 vCPUs (Intel Xeon).", "revPBE+D3 relaxation (34 atoms, 12 k-points, 9 steps): 27 s on 16 vCPUs (AMD EPYC).", "revPBE+D3 single point with band energies, 3 runs (34 atoms, 12 k-points): from 36 s (bands at 30 k-points) to 2.0 min (bands at 73 k-points) on 16 vCPUs, summing to 3.8 min.", "s-dftd3, D3 dispersion energies at several volumes (34 atoms): 1 s on 4 vCPUs (Intel Xeon).", "Together these used 88 vCPU-minutes."]}}